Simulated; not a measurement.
{"formula": "Y3Au4Si4", "space_group": "Immm", "property": "relaxed structure and formation energy", "method": {"name": "r²SCAN", "program": "our DFT code", "known_error": "On alloys and other crystals with few anions or none in our tests, it missed measured formation enthalpies by 0.05 eV per atom and volumes by 1.5% on average. Its competing phases and elements may have used one too. Put on one zero, their energies agreed within 0.13 meV per atom in nine of ten, but about one magnetic run in fifty ended in another state."}, "notes": ["A learned potential took the relaxation's first steps, and DFT finished it. No distortion of lower symmetry was looked for, except any that an order of spins or orbitals brings, so the crystal may be unstable against one.", "The values with spin–orbit coupling rest on a further run, with no atom moved. All the others leave it out. In our tests on six compounds, our DFT code and VASP differed by 0.01 eV per atom on average in the coupling's effect on the formation energy.", "The hull is built from a list of measured and predicted phases of these elements, in the same method. Most of those were relaxed by a learned potential and then loosely by DFT, which in a few left the potential's cell as it was.", "In our tests the cohesive energies of 22 transition metals missed by 0.4 eV per atom on average, and a compound carries its elements' errors in proportion.", "The states at the Fermi level are averaged over about 0.1 eV.", "A label such as Y1 counts that element's sites, in the structure's order.", "The formation energy is relative to hcp Y (ferromagnetic in r²SCAN, unlike the real metal; the moments lower that metal by about 40 meV per Y atom), fcc Au and diamond Si."], "values": {"formation_energy_eV_per_atom": -0.793, "energy_above_hull_meV_per_atom": 0, "cohesive_energy_eV_per_atom": 4.86, "band_gap_eV": 0.0, "states_at_fermi_level_per_eV_per_atom": 0.31, "unenhanced_sommerfeld_coefficient_mJ_per_K2_per_mol_of_atoms": 0.73, "density_g_per_cm3": 8.96, "volume_Å3_per_atom": 19.66, "magnetic_order": "none", "formation_energy_with_spin_orbit_eV_per_atom": -0.825, "band_gap_with_spin_orbit_eV": 0.0, "states_at_fermi_level_with_spin_orbit_per_eV_per_atom": 0.32, "dimensions_of_bonding": 3, "is_polar": false, "nearest_neighbours_Å": {"Si–Si": 2.34, "Au–Si": 2.39, "Y–Au": 3.12, "Y–Si": 3.14}, "neighbours": {"Y1": "4 Au at 3.12 Å and 8 Si at 3.17 Å", "Y2": "6 Si (4 at 3.14 and 2 at 3.23 Å) and 8 Au (4 at 3.23, 2 at 3.24 and 2 at 3.36 Å)", "Au1": "4 Si (2 at 2.54 and 2 at 2.58 Å), 4 Au at 2.95 Å and 4 Y (2 at 3.24 and 2 at 3.36 Å)", "Au2": "3 Si (1 at 2.39 and 2 at 2.41 Å) and 6 Y (2 at 3.12 and 4 at 3.23 Å)", "Si1": "1 Si at 2.34 Å, 2 Au at 2.41 Å and 6 Y (4 at 3.17 and 2 at 3.23 Å)", "Si2": "5 Au (1 at 2.39, 2 at 2.54 and 2 at 2.58 Å) and 4 Y at 3.14 Å"}, "lowest_mixture_of_other_formulas": [{"formula": "YAuSi", "space_group": "P6_3mc", "share_of_atoms": 0.545, "formation_energy_eV_per_atom": -0.918, "structure_is_from": "the Materials Project"}, {"formula": "YAu2Si", "space_group": "Pnma", "share_of_atoms": 0.364, "formation_energy_eV_per_atom": -0.753, "structure_is_by_analogy": true}, {"formula": "Si", "share_of_atoms": 0.091}], "energy_above_that_mixture_meV_per_atom": -19}, "structure": {"cell": {"a": 4.135, "b": 4.212, "c": 24.839}, "sites": [["Y", "2a", 0, 0, 0], ["Y", "4j", 0.5, 0, 0.3529], ["Au", "4i", 0, 0, 0.2523], ["Au", "4j", 0.5, 0, 0.094], ["Si", "4i", 0, 0, 0.4529], ["Si", "4j", 0.5, 0, 0.1903]], "relaxed_in": "r²SCAN", "before_relaxation": {"source": "a calculated one from the Open Quantum Materials Database", "space_group": "Immm", "cell": {"a": 4.135, "b": 4.233, "c": 25.079}, "sites": [["Y", "2a", 0, 0, 0], ["Y", "4j", 0.5, 0, 0.3525], ["Au", "4i", 0, 0, 0.252], ["Au", "4j", 0.5, 0, 0.0936], ["Si", "4i", 0, 0, 0.4532], ["Si", "4j", 0.5, 0, 0.1896]]}}, "notes_on_the_results": {"notes": ["Another structure of this formula, one built by analogy with a form of Y₃Cu₄Si₄, in space group Immm too but with its atoms arranged differently, lies 41 meV per atom above the crystal.", "The relaxed crystal is itself among the listed phases, one from OQMD.", "No lower state came from starting with parallel spins."]}, "run_times": {"relaxation_and_ground_state": ["The learned potential PET-MAD, first guess at the structure, which DFT may not use (11 atoms): 17 s on 4 vCPUs (AMD EPYC).", "Our DFT code, r²SCAN single point, 5 runs (11 atoms): from 13 s (144 k-points, light settings) to 23 s (144 k-points, spin-polarised, light settings) on 4 vCPUs (AMD EPYC), summing to 92 s.", "Our DFT code, r²SCAN relaxation (11 atoms, 200 k-points, 4 steps): 10 s on 16 vCPUs (AMD EPYC).", "Our DFT code, r²SCAN single point with band energies (11 atoms, 200 k-points, bands at 174 k-points): 16 s on 16 vCPUs (AMD EPYC).", "Our DFT code, r²SCAN single point with density of states (11 atoms, 147 k-points, 1,176-point k-mesh for the density of states): 12 s on 16 vCPUs (AMD EPYC).", "Our DFT code, r²SCAN+SOC single point with density of states (11 atoms, 147 k-points, 1,176-point k-mesh for the density of states): 48 s on 16 vCPUs (AMD EPYC).", "Together these used 30 vCPU-minutes."]}}